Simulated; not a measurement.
{"formula": "AgBr", "space_group": "Fm-3m", "property": "the electronic and static permittivities, Born charges and optical vibrations at Γ", "method": {"name": "the dielectric response, starting from the crystal as relaxed in LDA", "program": "our DFT code", "run_in": "LDA", "as_run": ["Our DFT code calculated the response to a field and the vibrations at Γ by perturbation theory in LDA, for the relaxed crystal. The k-mesh may be coarse for the vibrations. It wasn't refined further, since a small error in their forces would change the static permittivity by under 4%."], "by_quantity": ["birefringence: LDA, of the electrons alone, at long wavelengths; in size", "refractive index: LDA, of the electrons alone, at long wavelengths"], "in_general": "Perturbation theory gives the electronic permittivity and, except in most magnets, the Born charges. Where it can't take the ground state's functional, another stands in. Harmonic vibrations give the ions' part. Against measurements, r²SCAN's electronic permittivity was typically 5% off (HSE06's 2%), at worst 31% high or 66% low, and the top frequency 3%. Across 120 crystals, r²SCAN's static permittivity was typically 4% off below 20, and 21% above. Our DFT code gives the electrons' response and force constants. A repeat uses VASP. Our own scripts take slopes where runs give only forces or Berry phases, impose symmetry and sum rules, find the modes, and apply Gonze and Lee's formulas."}, "notes": ["Our DFT code calculated the response to a field and the vibrations at Γ by perturbation theory in LDA, for the relaxed crystal. The k-mesh may be coarse for the vibrations. It wasn't refined further, since a small error in their forces would change the static permittivity by under 4%."], "values": {"electronic_permittivity": 6.93, "static_permittivity": 13.0, "refractive_index": 2.632, "birefringence": 0, "lowest_optical_vibration_at_Γ_in_cm⁻¹": 96, "highest_vibration_at_Γ_without_the_longitudinal_shift_in_cm⁻¹": 96, "highest_vibration_at_Γ_with_the_longitudinal_shift_in_cm⁻¹": 132}, "structure": {"cell": {"a": 5.585}, "sites": [["Ag", "4a", 0, 0, 0], ["Br", "4b", 0.5, 0.5, 0.5]], "relaxed_in": "LDA", "starting_structure": "a measured one from the Crystallography Open Database"}, "notes_on_the_results": {"notes": ["Electronic permittivity ε∞, with the ions held: 6.93. Well below the gap and above the vibrations, the mean gives a refractive index of 2.632.", "Born charges in e, as means over directions: Ag +1.51, Br −1.51.", "Static permittivity, with the ions free and the cell held: 13.0. The ions' part comes from the vibration at 96 cm⁻¹, whose kinetic energy is 57% Br and 43% Ag.", "Optical vibrations at Γ, without the longitudinal shift, in cm⁻¹: 96* (×3). Those marked * are infrared-active. With the field that a long polar wave brings, the highest frequency in any direction is 132 cm⁻¹."]}, "run_times": {"this_calculation": ["Our DFT code, LDA DFPT Γ-point phonons, permittivity and Born charges with their ground state (2 atoms, 7×7×7 k-mesh, 8×8×8 k-mesh for the field's response in a reduced basis): 11 s on 4 vCPUs (Intel Xeon)."]}}